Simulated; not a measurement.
{"formula": "RaAg2SiS4", "space_group": "I222", "property": "refractive index and optical absorption", "method": {"name": "r²SCAN by independent particles, moved to HSE06's gap, without excitons, local fields, phonons or spin–orbit coupling", "program": "dft", "known_error": "In our tests on 54 crystals with direct gaps over 1.2 eV, it missed the refractive index measured below the gap by 3% on average, while Abbe numbers were about a quarter too high, and absorption near the edge was often only half the measured."}, "notes": ["The onsets share the error of HSE06's gap. In our tests on 80 compounds of Cu or Ag, HSE06 missed the measured gap by 0.35 eV on average, and was usually too narrow.", "Coordinates of k are in the reciprocal axes of the conventional cell.", "The remaining notes are on the crystal's structure and ground state.", "Nearly all the compounds of Ra from which the hull is built are copies of like elements' compounds, so a missing competing phase is likelier than usual.", "r²SCAN puts Cu's and Ag's filled d levels too high, so such a compound's gap is typically 0.6 to 1.1 eV too narrow, and can close."], "caution": "The crystal's structure or ground state is in some doubt; see the notes after the results.", "structure": {"cell": {"a": 6.641, "b": 7.085, "c": 8.211}, "sites": [["Ag", "4i", 0, 0, 0.3075], ["Ra", "2b", 0.5, 0, 0], ["Si", "2d", 0, 0.5, 0], ["S", "8k", 0.1831, 0.3221, 0.149]], "relaxed_in": "r²SCAN", "starting_structure": "a guess, made by putting other elements into another crystal's structure, with its cell estimated from like compounds, by learned potentials and a fit to DFT's volumes"}, "values": {"refractive_index_at_long_wavelengths": 2.32, "electronic_permittivity": 5.38, "refractive_index_at_589_nm": 2.43, "refractive_index_at_589_nm_by_polarisation": {"along a": 2.47, "along b": 2.46, "along c": 2.36}, "birefringence_at_long_wavelengths": 0.101, "birefringence_at_589_nm": 0.111, "abbe_number": null, "onset_of_direct_absorption_at_1_per_μm_eV": 3.39, "onset_above_band_gap_eV": 1.37, "onset_of_direct_absorption_at_10_per_μm_eV": 3.85, "direct_absorption_at_589_nm_per_μm": 0, "efficiency_of_an_ideal_solar_cell_0.5_μm_thick_by_direct_absorption_percent": 2.8}, "ground_state": {"method": "r²SCAN", "program": "dft", "energy_above_hull_meV_per_atom": 0, "magnetic_order": "none"}, "notes_on_the_results": {"notes": ["Every transition is moved up by 0.59 eV, which makes the least direct gap 2.43 eV, as in HSE06. The band gap in HSE06 is 2.03 eV, and without phonons nothing is absorbed between the two.", "The transition across r²SCAN's least direct gap, at the zone-boundary point k = (0, 0, 1), is weak: its Kane energy 2|p|²/m is 0.13 eV, as a mean over polarisations (0.00 along a, 0.00 along b and 0.38 along c). The first transition at that point whose mean Kane energy is 1 eV or more lies 1.25 eV higher.", "Direct absorption that is under 1 per μm, but can still matter in a thick piece, begins at the least direct gap of 2.43 eV.", "Some polarisation reaches 1 per μm at 3.30 eV, and at 3.61 eV all of them do, a spread of 0.31 eV. By axis, it is first reached at 3.30 eV along a, 3.61 eV along b and 3.36 eV along c.", "Up to 9 eV, the mean ε₂, smoothed by 0.1 eV, has peaks of 7.8 at 5.4 eV, 7.6 at 6.5 eV and 7.0 at 7.6 eV.", "The mean index rises by 0.0960 from 656 to 486 nm, for an Abbe number of 14.9, which doesn't count, since the crystal absorbs at or near those wavelengths.", "Sunlight (AM1.5G) offers 14.0 mA/cm² above the band gap of 2.03 eV, of which a film 500 nm thick on a mirror, with no reflection at its front, absorbs 1.8 by direct transitions. With only the radiative loss of a perfect absorber with that gap, a film's efficiency would be 2.8%. With so indirect a gap a real film also absorbs with a phonon's help, as silicon does, and could be far more efficient.", "The remaining notes are on the crystal's structure and ground state.", "The crystal's relaxation moved far from the starting structure."]}, "run_times": {"this_property": ["HSE06 single point (8 atoms, 96 k-points): 10 s on 16 vCPUs (AMD EPYC).", "r²SCAN single point with independent-particle optics, 2 runs (8 atoms, 96 k-points): 14 s (1 k-point for the optics, 20 empty bands) and 3.2 min (41 empty bands, k·p interpolation between the k-points) on 4 vCPUs (AMD EPYC).", "Together these used 16 vCPU-minutes."]}}